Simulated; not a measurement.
{"formula": "SrRu4Sn6", "space_group": "I-42m", "property": "Bader charges", "method": {"name": "r²SCAN, with Bader's analysis of the density", "program": "our DFT code", "known_error": "In our tests on over 100 crystals, our DFT code's and VASP's mean charges of an element differed by 0.01 e in the median, and by about 0.3 e at most, in perchlorates, where our DFT code's match a calculation with all the electrons."}, "notes": ["Sites are numbered by element in the order of the structure's list, and are given only where an element's atoms differ by 0.05 e or more.", "A Bader charge is not an oxidation state: in a salt it's usually smaller, and in an alloy it also counts how the atoms share the space.", "Our own script averages the atoms' charges, and gives any maximum of the density on a bond between two like atoms of a non-metal or metalloid to those atoms.", "Electrons between the atoms, as in an electride, count as an atom's unless the density has a maximum there.", "The values leave out spin–orbit coupling."], "structure": {"cell": {"a": 6.95, "c": 9.82}, "sites": [["Sr", "2a", 0, 0, 0], ["Ru", "8i", 0.163, 0.163, 0.4171], ["Sn", "4c", 0, 0.5, 0], ["Sn", "8i", 0.1822, 0.1822, 0.7052]], "relaxed_in": "r²SCAN", "starting_structure": "a calculated one, made by putting other elements into a structure from the Materials Project or the Crystallography Open Database and relaxing it with the learned potential PET-OMat"}, "values": {"mean_charges_e": {"Sr": 1.36, "Ru": -0.74, "Sn": 0.27}, "charges_of_unlike_sites_e": {"Sn1": 0.22, "Sn2": 0.29}, "mean_basin_volumes_Å3": {"Sr": 18.6, "Ru": 19.9, "Sn": 23.2}}, "ground_state": {"method": "r²SCAN", "program": "our DFT code", "energy_above_hull_meV_per_atom": 0, "magnetic_order": "none"}, "run_times": {"this_property": ["Our DFT code, r²SCAN single point with Bader charges (11 atoms, 7×7×7 k-mesh): 45 s on 4 vCPUs (AMD EPYC)."]}}